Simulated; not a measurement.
{"formula": "TiPt8Cu2", "space_group": "C2/m", "property": "Bader charges", "method": {"name": "r²SCAN, with Bader's analysis of the density", "program": "our DFT code", "known_error": "In our tests on over 100 crystals, our DFT code's and VASP's mean charges of an element differed by 0.01 e in the median, and by about 0.3 e at most, in perchlorates, where our DFT code's match a calculation with all the electrons."}, "notes": ["Sites are numbered by element in the order of the structure's list, and are given only where an element's atoms differ by 0.05 e or more.", "A Bader charge is not an oxidation state: in a salt it's usually smaller, and in an alloy it also counts how the atoms share the space.", "Our own script averages the atoms' charges, and gives any maximum of the density on a bond between two like atoms of a non-metal or metalloid to those atoms.", "Electrons between the atoms, as in an electride, count as an atom's unless the density has a maximum there.", "The values leave out spin–orbit coupling."], "values": {"mean_charges_e": {"Ti": 1.71, "Pt": -0.32, "Cu": 0.41}, "charges_of_unlike_sites_e": {"Pt1": -0.32, "Pt2": -0.29, "Pt3": -0.36, "Pt4": -0.3}, "mean_basin_volumes_Å3": {"Ti": 8.5, "Pt": 16.5, "Cu": 10.5}}, "structure": {"cell": {"a": 13.916, "b": 3.91, "c": 6.168, "beta": 106.35}, "sites": [["Ti", "2a", 0, 0, 0], ["Pt", "4i", 0.0952, 0, 0.4476], ["Pt", "4i", 0.1816, 0, 0.9176], ["Pt", "4i", 0.3641, 0, 0.8166], ["Pt", "4i", 0.453, 0, 0.2736], ["Cu", "4i", 0.2741, 0, 0.3674]], "relaxed_in": "r²SCAN", "starting_structure": "a calculated one from the Alexandria database"}, "ground_state": {"method": "r²SCAN", "program": "our DFT code", "energy_above_hull_meV_per_atom": 53, "magnetic_order": "none"}, "run_times": {"this_property": ["Our DFT code, r²SCAN single point with Bader charges (11 atoms, 600 k-points): 45 s on 16 vCPUs (Intel Xeon)."]}}